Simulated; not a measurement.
{"formula": "ZnPtTeO6", "space_group": "P4_2nm", "property": "band gap under pressure", "method": {"name": "r²SCAN, from cells of slightly less and more volume with the shape and atoms relaxed, at 0 K", "program": "dft", "known_error": "In our tests of r²SCAN on nine mostly stiff crystals without moments, the gap's dE/d ln V was on average 1.0 eV from the measured one and its dE/dP 7 meV per GPa, though a soft crystal's error per GPa can be many times that."}, "notes": ["The slopes leave out spin–orbit coupling, which can change them.", "The remaining notes are on the crystal's structure and ground state.", "The gap of an oxide of Zn, Cd, In or tetravalent Sn in r²SCAN is often half the real one."], "caution": "The crystal's structure or ground state is in some doubt; see the notes after the results.", "values": {"gap_slope_with_pressure_meV_per_GPa": 29.7, "gap_slope_with_log_volume_eV": -6.14, "least_direct_gap_slope_with_log_volume_eV": -6.14, "hydrostatic_bulk_modulus_GPa": 207}, "structure": {"cell": {"a": 4.613, "c": 9.292}, "sites": [["Zn", "2a", 0, 0, 0], ["Pt", "2a", 0, 0, 0.3327], ["Te", "2a", 0, 0, 0.6683], ["O", "4c", 0.1882, 0.1882, 0.5041], ["O", "4c", 0.1928, 0.1928, 0.8275], ["O", "4c", 0.2003, 0.2003, 0.1671]], "relaxed_in": "r²SCAN", "starting_structure": "a guess, made by putting other elements into another crystal's structure, and relaxing or resizing it with learned potentials"}, "ground_state": {"method": "r²SCAN", "program": "dft", "energy_above_hull_meV_per_atom": 0, "band_gap_eV": 0.97, "band_gap_with_spin_orbit_eV": 1.01, "magnetic_order": "none"}, "notes_on_the_results": {"notes": ["With 2% less and more volume (steps of 0.02 in ln V), and the shape and atoms relaxed, the pressure changes by +4.34 and −3.93 GPa, which is a bulk modulus of 207 GPa. Each 1% of volume changes a by 0.39% and c by 0.21%.", "The r²SCAN gap changes by +126 meV when squeezed and by −120 meV when stretched, so dE/d ln V is −6.14 eV and dE/dP is 29.7 meV per GPa.", "The gap stays direct, so the least direct gap has nearly the same slope.", "The remaining notes are on the crystal's structure and ground state.", "Learned potentials relaxed some other structures of this formula and put them higher, and DFT didn't calculate them, so one may still be lower."]}, "run_times": {"this_property": ["r²SCAN relaxation in a fixed cell, 5 runs (18 atoms, 192 k-points): from 12 s (1 step) to 16 s (5 steps) on 16 vCPUs (AMD EPYC), summing to 68 s.", "r²SCAN single point with band energies, 3 runs (18 atoms, bands at 31 k-points): from 19 s (75 k-points) to 23 s (128 k-points) on 4 vCPUs (AMD EPYC), summing to 62 s.", "Together these used 22 vCPU-minutes."]}}